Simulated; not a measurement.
{"formula": "Rb3La3USe8", "space_group": "R-3m", "property": "relaxed structure and formation energy", "method": {"name": "r²SCAN+rVV10", "program": "dft", "known_error": "On compounds of Pa to Cm in our tests, with or without rVV10, it missed over 50 measured formation enthalpies by 0.07 to 0.08 eV per atom and 147 volumes by 2.2% on average. Its competing phases and elements may have used any of our builds. Put on one zero, their energies agreed within 0.13 meV per atom in nine of ten, but about one magnetic run in fifty ended in another state."}, "notes": ["A learned potential took the relaxation's first steps, and DFT finished it. No distortion of lower symmetry was looked for, except any that an order of spins or orbitals brings, so the crystal may be unstable against one.", "The values with spin–orbit coupling rest on a further run, with no atom moved and the spins started along c. All the others leave it out. With Pa to Cm we haven't tested the coupling's effect on the formation energy against measurement, and it can differ much between functionals and between programs.", "The hull is built from a list of measured and predicted phases of these elements, in the same method. Most of those were relaxed by a learned potential and then loosely by DFT, which in a few left the potential's cell as it was.", "In our tests the cohesive energies of Th to Cm missed by up to 1 eV per atom.", "A label such as Se1 counts that element's sites, in the structure's order.", "The formation energy is relative to bcc Rb, double hcp La, α-U and trigonal Se.", "Our list of phases has no other structure of this formula, so none was compared.", "A partly filled 5f shell has several states in r²SCAN, and a calculation can end in one that is up to 0.1 eV per atom above the lowest, with another gap and another ranking of the magnetic orders.", "The moments on uranium are the spins alone, without the orbital moment, which opposes the spin and is usually as large or larger. The real moments on uranium, and their order, may be quite different, or they may vanish.", "Uranium has no stable isotope, so this crystal is radioactive.", "Its gap is called direct or indirect in the zone of the magnetic cell, which is twice as large as the crystal's primitive cell and folds its bands. r²SCAN puts the filled 5f levels of uranium too high and the empty ones too low, so the real gap may be much wider than r²SCAN's.", "With spin–orbit coupling a gap in r²SCAN+rVV10 is usually too narrow, so it needn't be nearer the real one than the gap without.", "r²SCAN+rVV10 can choose the wrong magnetic order, or give one to a crystal that really has none."], "caution": "Some of these results are doubtful; see the notes after them.", "structure": {"cell": {"a": 8.761, "c": 23.877}, "sites": [["Rb", "9d", 0.5, 0, 0.5], ["La", "9e", 0.5, 0, 0], ["U", "3a", 0, 0, 0], ["Se", "6c", 0, 0, 0.2652], ["Se", "18h", 0.1588, 0.8412, 0.0651]], "relaxed_in": "r²SCAN+rVV10", "before_relaxation": {"source": "a calculated one from the Alexandria database", "space_group": "R-3m", "cell": {"a": 8.814, "c": 24.309}, "sites": [["Rb", "9d", 0.5, 0, 0.5], ["La", "9e", 0.5, 0, 0], ["U", "3a", 0, 0, 0], ["Se", "6c", 0, 0, 0.2662], ["Se", "18h", 0.1582, 0.8418, 0.0636]]}}, "values": {"formation_energy_eV_per_atom": -1.963, "energy_above_hull_meV_per_atom": 23, "cohesive_energy_eV_per_atom": 4.82, "band_gap_eV": 0.94, "gap_is_direct": false, "least_direct_gap_eV": 1.0, "density_g_per_cm3": 4.84, "volume_Å3_per_atom": 35.27, "magnetic_order": "antiferromagnetic", "kind_of_order_is_decided_in_this_method": false, "net_moment_μB_per_formula_unit": 0.0, "formation_energy_with_spin_orbit_eV_per_atom": -1.964, "band_gap_with_spin_orbit_eV": 0.81, "dimensions_of_bonding": 3, "is_polar": false, "nearest_neighbours_Å": {"U–Se": 2.87, "La–Se": 3.01, "Rb–Se": 3.45}, "neighbours": {"Rb": "6 Se (2 at 3.45 and 4 at 3.46 Å) [RbSe₆ octahedron, angles 74 to 106°]", "La": "6 Se (2 at 3.01 and 4 at 3.02 Å) [LaSe₆ octahedron, angles 81 to 99°]", "U": "6 Se at 2.87 Å [USe₆ octahedron, angles 87 to 93°]", "Se1": "3 La at 3.01 Å and 3 Rb at 3.45 Å", "Se2": "1 U at 2.87 Å, 2 La at 3.02 Å and 2 Rb at 3.46 Å"}, "lowest_mixture_of_other_formulas": [{"formula": "RbLaSe2", "space_group": "R-3m", "share_of_atoms": 0.622, "formation_energy_eV_per_atom": -2.088, "structure_is_from": "the Materials Project"}, {"formula": "Rb2U2Se5", "space_group": "Cmce", "share_of_atoms": 0.2, "formation_energy_eV_per_atom": -1.573, "structure_is_from": "Alexandria"}, {"formula": "La2USe5", "space_group": "Pnma", "share_of_atoms": 0.178, "formation_energy_eV_per_atom": -2.096, "structure_is_from": "the Materials Project"}], "energy_above_that_mixture_meV_per_atom": 23}, "notes_on_the_results": {"notes": ["Its opposed spins lie so far apart that its lead over parallel ones probably comes from another filling of the orbitals, and not from their coupling, so the kind of order isn't decided.", "Through its 6 Se, La shares edges with 4 La and 2 U. Through its 6 Se, U shares edges with 6 La. That count leaves out Rb.", "Its band edges weren't searched for again with spin–orbit coupling, so its gap with that may be too wide."]}, "run_times": {"relaxation_and_ground_state": ["The learned potential PET-OMat, first guess at the structure, which DFT may not use (15 atoms): 6 s on 4 vCPUs (AMD EPYC).", "r²SCAN+rVV10 single point (15 atoms, 25 k-points, spin-polarised): 2.0 min on 4 vCPUs (Intel Xeon).", "r²SCAN+rVV10 single point, 8 runs (spin-polarised, light settings): from 20 s (15 atoms, 98 k-points) to 3.1 min (15 atoms, 50 k-points) on 16 vCPUs, summing to 10 min.", "r²SCAN+rVV10 relaxation, 5 runs (spin-polarised): from 96 s (15 atoms, 6×6×6 k-mesh, 2 steps) to 7.2 min (15 atoms, 36 k-points, 8 steps) on 16 vCPUs, summing to 26 min.", "r²SCAN+rVV10 relaxation (30 atoms, 18 k-points, spin-polarised, 6 steps): 36 min on 32 vCPUs (Intel Xeon).", "r²SCAN+rVV10 single point, 11 runs: from 9 s (15 atoms, 108 k-points, light settings) to 2.6 min (30 atoms, 48 k-points, spin-polarised) on 16 vCPUs, summing to 8.7 min.", "r²SCAN+rVV10 relaxation, with its SCF unconverged (30 atoms, 18 k-points, spin-polarised): 12 min on 16 vCPUs (Intel Xeon).", "r²SCAN+rVV10 single point with band energies, 3 runs (30 atoms, spin-polarised): from 2.4 min (18 k-points, bands at 14 k-points) to 8.1 min (48 k-points, bands at 90 k-points) on 16 vCPUs (Intel Xeon), summing to 16 min.", "r²SCAN+rVV10+SOC single point with band energies (30 atoms, 18 k-points, bands at 14 k-points): 8.5 min on 16 vCPUs (Intel Xeon).", "Together these used 41 vCPU-hours."]}}